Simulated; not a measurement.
{"formula": "In5Bi", "space_group": "R32", "property": "relaxed structure and formation energy", "method": {"name": "r²SCAN", "program": "dft", "known_error": "On alloys and other crystals with few anions or none in our tests, it missed measured formation enthalpies by 0.05 eV per atom and volumes by 1.5% on average."}, "notes": ["A learned potential took the relaxation's first steps, and DFT finished it. No distortion of lower symmetry was looked for, except any that an order of spins or orbitals brings, so the crystal may be unstable against one.", "The hull is built from a list of measured and predicted phases of these elements, in the same method. Most of those were relaxed by a learned potential and then loosely by DFT, which in a few left the potential's cell as it was.", "Without spin–orbit coupling, which lowers free atoms of Tl, Pb, Bi and Po, the cohesive energy is too high.", "The states at the Fermi level are averaged over about 0.1 eV.", "A label such as In1 counts that element's sites, in the structure's order."], "values": {"formation_energy_eV_per_atom": 0.04, "energy_above_hull_meV_per_atom": 82, "cohesive_energy_eV_per_atom": 2.34, "band_gap_eV": 0.0, "states_at_fermi_level_per_eV_per_atom": 0.46, "unenhanced_sommerfeld_coefficient_mJ_per_K2_per_mol_of_atoms": 1.09, "density_g_per_cm3": 7.8, "volume_Å3_per_atom": 27.78, "magnetic_order": "none", "formation_energy_with_spin_orbit_eV_per_atom": 0.034, "band_gap_with_spin_orbit_eV": 0.0, "states_at_fermi_level_with_spin_orbit_per_eV_per_atom": 0.48, "dimensions_of_bonding": 3, "is_polar": false, "nearest_neighbours_Å": {"In–In": 3.28, "In–Bi": 3.36}, "neighbours": {"In1": "9 In (3 at 3.29, 3 at 3.38 and 3 at 3.61 Å) and 3 Bi at 3.36 Å [anticuboctahedron]", "In2": "10 In at 3.28 to 3.61 Å and 2 Bi at 3.47 Å [anticuboctahedron]", "Bi": "12 In (6 at 3.36 and 6 at 3.47 Å) [anticuboctahedron]"}, "lowest_mixture_of_other_formulas": [{"formula": "In", "space_group": "Cmce", "share_of_atoms": 0.667, "formation_energy_eV_per_atom": -0.019, "lies_below_the_elements_reference": true, "structure_is_by_analogy": true}, {"formula": "InBi", "space_group": "F-43m", "share_of_atoms": 0.333, "formation_energy_eV_per_atom": -0.087, "structure_is_from": "the Materials Project"}], "energy_above_that_mixture_meV_per_atom": 82}, "structure": {"cell": {"a": 5.799, "c": 17.171}, "sites": [["In", "6c", 0, 0, 0.1794], ["In", "9d", 0.3261, 0, 0], ["Bi", "3b", 0, 0, 0.5]], "relaxed_in": "r²SCAN", "before_relaxation": {"source": "a calculated one, made by putting other elements into a structure from the Materials Project or the Crystallography Open Database and relaxing it with the learned potential PET-OMat", "space_group": "R32", "cell": {"a": 5.818, "c": 17.67}, "sites": [["In", "6c", 0, 0, 0.1747], ["In", "9d", 0.3293, 0, 0], ["Bi", "3b", 0, 0, 0.5]]}}, "notes_on_the_results": {"notes": ["The values with spin–orbit coupling rest on a further run, with no atom moved. All the others leave it out. The coupling's change in the states at the Fermi level is only rough, above all near a band's edge, since its tetrahedra aren't corrected for the bands' curvature.", "The formation energy is relative to tetragonal In and rhombohedral Bi.", "Another structure of this formula, one from Alexandria in space group Cmmm, lies 10 meV per atom below the crystal. That structure has a formation energy of 0.029 eV per atom and 27.6 Å³ per atom, and is listed with 6 atoms in its primitive cell. On its own mesh of k-points, that structure's gap is zero in r²SCAN.", "The InBi in the mixture lies 63 meV per atom below a measured form, which is in space group P4/nmm (COD 9008957).", "No moments survive from a start with parallel spins."]}, "run_times": {"relaxation_and_ground_state": ["r²SCAN single point, 3 runs (6 atoms): from 3 s (200 k-points, light settings) to 11 s (4×4×4 k-mesh, spin-polarised) on 4 vCPUs (AMD EPYC), summing to 22 s.", "r²SCAN relaxation (6 atoms, 245 k-points, 8 steps): 44 s on 4 vCPUs (AMD EPYC).", "r²SCAN relaxation (6 atoms, 675 k-points, 7 steps): 56 s on 16 vCPUs (Intel Xeon).", "r²SCAN single point with band energies (6 atoms, 320 k-points, bands at 165 k-points): 21 s on 4 vCPUs (AMD EPYC).", "r²SCAN single point with density of states (6 atoms, 100 k-points, 800-point k-mesh for the density of states): 12 s on 4 vCPUs (AMD EPYC).", "r²SCAN+SOC single point with density of states (6 atoms, 100 k-points, 800-point k-mesh for the density of states): 21 s on 16 vCPUs (AMD EPYC).", "Together these used 27 vCPU-minutes."]}}